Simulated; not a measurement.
{"formula": "BaSn2O3", "space_group": "C2/c", "property": "elastic stiffness", "method": {"name": "r²SCAN, from the stresses under strains of about 1% with the atoms relaxed, at 0 K", "program": "dft", "known_error": "In our tests of r²SCAN on semiconductors and insulators without moments, the bulk modulus was typically 6% from the measured one (167 crystals), and the shear modulus 4%, mostly too high (57)."}, "notes": ["The constants are the independent ones, in Voigt's notation, with x along a and y in the plane of a and b.", "The first three moduli are a polycrystal's, as Hill's means of Reuss's and Voigt's bounds, and they give the sound speeds and the Debye temperature. The hydrostatic bulk modulus is a single crystal's, in the limit of zero pressure. The minimum conductivity is Cahill's estimate of what vibrations alone would carry in the same solid fully disordered, at high temperature, and isn't the crystal's.", "An elastically stable crystal can still have unstable vibrations.", "The values leave out spin–orbit coupling.", "The remaining notes are on the crystal's structure and ground state.", "The gap in r²SCAN is typically 20 to 30% too narrow, by our tests."], "structure": {"cell": {"a": 5.691, "b": 10.82, "c": 8.151, "beta": 90.76}, "sites": [["Ba", "4e", 0, 0.0126, 0.25], ["Sn", "8f", 0.0064, 0.3239, 0.5066], ["O", "4e", 0, 0.6282, 0.25], ["O", "8f", 0.1342, 0.1419, 0.5191]], "relaxed_in": "r²SCAN", "starting_structure": "a calculated one from the Open Quantum Materials Database"}, "values": {"bulk_modulus_GPa": 43.5, "shear_modulus_GPa": 18.2, "young_modulus_GPa": 48.0, "poisson_ratio": 0.32, "elastically_stable": true, "elastic_constants_GPa": {"C11": 77.0, "C12": 27.4, "C13": 20.1, "C22": 72.7, "C23": 40.0, "C33": 75.6, "C44": 19.2, "C55": 18.7, "C66": 12.0, "C15": -7.0, "C25": -3.1, "C35": -6.3, "C46": -1.6}, "density_g_per_cm3": 5.59, "hydrostatic_bulk_modulus_GPa": 42.5, "bulk_modulus_bounds_GPa": [42.5, 44.5], "shear_modulus_bounds_GPa": [17.3, 19.2], "universal_anisotropy_index": 0.59, "bulk_over_shear_modulus": 2.38, "young_moduli_along_x_y_z_GPa": [64.6, 47.5, 52.3], "linear_compressibilities_along_x_y_z_per_TPa": [9.37, 6.06, 8.14], "longitudinal_sound_speed_km_per_s": 3.48, "transverse_sound_speed_km_per_s": 1.81, "mean_sound_speed_km_per_s": 2.02, "debye_temperature_K": 218, "minimum_lattice_thermal_conductivity_W_per_m_K": 0.52}, "ground_state": {"method": "r²SCAN", "program": "dft", "energy_above_hull_meV_per_atom": 83, "magnetic_order": "none"}, "run_times": {"this_property": ["r²SCAN relaxation in a fixed cell for the elastic constants, 9 runs (12 atoms, 81 k-points): from 11 s (3 steps) to 35 s (6 steps) on 16 vCPUs, summing to 4.1 min."]}}